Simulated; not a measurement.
{"guest": "W", "face": "Pd(100)", "about": "W in place of Pd, from the face inwards. That bears on whether it gathers at the face of a growing film of Pd, or is buried in it.", "method": "Plane-wave PAW DFT in VASP 6.6.1, with its usual datasets at 450 eV. rev-vdW-DF2 made the structures, from the proposals of the learned potential PET-MAD. RPBE, BEEF-vdW and r²SCAN+rVV10 are single points on those, with all lengths scaled to each one's own lattice. The face is an ideal one, in a small cell with no other defect, and energies are electronic unless they say otherwise. The slab is Pd48, 9.7 Å thick with its lowest 16 atoms held, in a cell of 0.61 nm² by 23.3 Å. Its k-mesh is 3×3 for structures and 5×5 for energies, which are extrapolated from a Gaussian smearing of 0.2 eV, and have a dipole correction. The slab's runs have no spin, and each state was tested for a magnet from one start in rev-vdW-DF2. Against rev-vdW-DF2's, lengths are +1.8% in RPBE, +1.8% in BEEF-vdW, -0.3% in r²SCAN+rVV10. The guest is counted from solid W, and the atom that it replaces from solid Pd.", "search": "One Pd atom was replaced in each of 3 of its planes. At each site, PET-MAD relaxed 32 starts up to 1.5 Å off the site, and DFT the lowest one or two that stayed within 2.4 Å of it and left the other atoms on theirs. Any structure in which whole planes of the film had slid was set aside, even if lower, since these values are for the unfaulted film. The guest may be lower between the atoms, on top of the face, or where a neighbour has filled the site, none of which is sought here, and nor is any barrier.", "known_errors": ["Our check against measurements, mostly quoted ones, had only lone atoms in pure metals, with no halogen and only two on a lattice site. It added the interstitials' zero-point energies. For the deepest H's energy against the enthalpy of solution in the bulk, in 14 cases (H), rev-vdW-DF2 was off by a mean 0.11 eV (24% of their mean size), and by 21% in the changes between them, which met our mark. The first figure is 42% in RPBE, 52% in BEEF-vdW and 23% in r²SCAN+rVV10. For the face's state against the deepest, beside the enthalpy of segregation, in 15 cases (C, S, Si and H), rev-vdW-DF2 was off by a mean 0.29 eV (23% of their mean size), and by 56% in the changes between them, which missed our mark. The first figure is 25% in RPBE, 25% in BEEF-vdW and 30% in r²SCAN+rVV10. Those on a lattice site were off by 0.70 eV (50%) and 0.75 eV (79%), against measurements that we had marked beforehand as weak.", "In random samples, the differences between a case's states and tops moved by a mean 0.01 eV (1% of their mean size) and at most 0.10 eV, in 174 cases, with two more k-points each way in rev-vdW-DF2. Lone atoms' formation energies then moved by a mean 0.01 eV (1% of their mean size) and at most 0.14 eV, in 171 cases. The Bader charges' grid wasn't tested.", "Our DFT code, a second code with its own datasets, differed on the energies between states and tops by a mean 0.02 eV (1% of their mean size) and at most 0.14 eV, in 122 cases, and in r²SCAN+rVV10 by a mean 0.02 eV (1% of their mean size) and at most 0.15 eV, in 122 cases. It didn't repeat the formation energies.", "On lattice sites, a larger slab moved those differences in rev-vdW-DF2 by a mean 0.11 eV (13% of their mean size) and at most 0.53 eV, in 18 cases, and the formation energies by a mean 0.09 eV (5% of their mean size) and at most 0.59 eV, in 20 cases.", "Between the atoms, a larger slab moved those differences in rev-vdW-DF2 by a mean 0.08 eV (4% of their mean size) and at most 0.37 eV, in 9 cases, and the formation energies by a mean 0.05 eV (4% of their mean size) and at most 0.20 eV, in 9 cases.", "With three times the starts, on the same potential, 1 of 119 states and 1 of 15 tops were new or over 0.05 eV lower."], "sites": [{"site_under_the_outermost_atoms_Å": 0.0, "the_guest_lies": "in the site", "formation_energy_eV": {"rev-vdW-DF2": -0.37, "RPBE": -0.27, "BEEF-vdW": -0.13, "r²SCAN+rVV10": -0.29, "range": "0.24 eV, 91% of their mean size", "signs": "agree"}, "energy_over_that_at_3.9_Å_eV": {"rev-vdW-DF2": 1.13, "RPBE": 1.06, "BEEF-vdW": 1.08, "r²SCAN+rVV10": 1.14, "range": "0.08 eV, 7% of their mean size", "signs": "agree"}, "in_rev-vdW-DF2": {"move_off_the_site_Å": 0.27, "height_over_the_clean_face's_outermost_atoms_Å": -0.27, "nearest_neighbours_Å": {"Pd": [2.57, 2.57, 2.57, 2.57, 2.57, 2.57, 2.57, 2.57]}, "bader_charge_e": 1.11, "largest_move_of_a_film_atom_Å": 0.25, "it_and_its_neighbours_Å": "W 0.00 0.00 -0.27; Pd 1.95 0.00 -1.93; Pd -1.95 0.00 -1.93; Pd 0.00 1.95 -1.94; Pd 0.00 -1.95 -1.94; Pd 1.80 1.80 0.12; Pd -1.80 -1.80 0.12; Pd -1.80 1.80 0.12; Pd 1.80 -1.80 0.12"}}, {"site_under_the_outermost_atoms_Å": 1.9, "the_guest_lies": "in the site", "formation_energy_eV": {"rev-vdW-DF2": -1.65, "RPBE": -1.48, "BEEF-vdW": -1.32, "r²SCAN+rVV10": -1.57, "range": "0.33 eV, 22% of their mean size", "signs": "agree"}, "energy_over_that_at_3.9_Å_eV": {"rev-vdW-DF2": -0.15, "RPBE": -0.15, "BEEF-vdW": -0.1, "r²SCAN+rVV10": -0.15, "range": "0.05 eV, 36% of their mean size", "signs": "agree"}, "in_rev-vdW-DF2": {"move_off_the_site_Å": 0.05, "height_over_the_clean_face's_outermost_atoms_Å": -1.88, "nearest_neighbours_Å": {"Pd": [2.68, 2.68, 2.68, 2.68, 2.71, 2.71, 2.71, 2.71, 2.74, 2.74, 2.74, 2.74]}, "bader_charge_e": 1.21, "largest_move_of_a_film_atom_Å": 0.06, "it_and_its_neighbours_Å": "W 0.00 0.00 -1.88; Pd 1.92 0.00 0.00; Pd 0.00 -1.92 0.00; Pd 0.00 1.92 0.00; Pd -1.92 0.00 0.00; Pd 1.92 -1.92 -1.92; Pd 1.92 1.92 -1.92; Pd -1.92 -1.92 -1.92; Pd -1.92 1.92 -1.92; Pd 0.00 1.91 -3.84; Pd 1.91 0.00 -3.84; Pd 0.00 -1.91 -3.84; Pd -1.92 0.00 -3.84"}}, {"site_under_the_outermost_atoms_Å": 3.9, "the_guest_lies": "in the site", "formation_energy_eV": {"rev-vdW-DF2": -1.5, "RPBE": -1.33, "BEEF-vdW": -1.21, "r²SCAN+rVV10": -1.43, "range": "0.29 eV, 21% of their mean size", "signs": "agree"}, "in_rev-vdW-DF2": {"move_off_the_site_Å": 0.01, "height_over_the_clean_face's_outermost_atoms_Å": -3.87, "nearest_neighbours_Å": {"Pd": [2.71, 2.71, 2.71, 2.71, 2.71, 2.71, 2.71, 2.71, 2.73, 2.73, 2.73, 2.73]}, "bader_charge_e": 1.17, "largest_move_of_a_film_atom_Å": 0.05, "it_and_its_neighbours_Å": "W 0.00 0.00 -3.87; Pd -1.92 0.00 -1.96; Pd 1.92 0.00 -1.96; Pd 0.00 -1.92 -1.96; Pd 1.92 -1.92 -3.89; Pd 1.92 1.92 -3.89; Pd -1.92 -1.92 -3.89; Pd -1.92 1.92 -3.89; Pd 0.00 1.92 -1.96; Pd 1.92 0.00 -5.81; Pd -1.92 0.00 -5.81; Pd 0.00 1.92 -5.81; Pd 0.00 -1.92 -5.81"}}], "run_times": ["rev-vdW-DF2 single points on a crystal at several volumes in VASP, 2 runs (1 atoms): 374 to 403 s each on 16 vCPUs (AMD EPYC).", "RPBE single points on a crystal at several volumes in VASP, 2 runs (1 atoms): 21 to 25 s each on 16 vCPUs (AMD EPYC).", "BEEF-vdW single points on a crystal at several volumes in VASP, 2 runs (1 atoms): 225 to 228 s each on 16 vCPUs (Intel Xeon).", "r²SCAN+rVV10 single points on a crystal at several volumes in VASP, 2 runs (1 atoms): 84 to 94 s each on 16 vCPUs (AMD EPYC).", "a search with the learned potential PET-MAD, 4 runs (48 atoms): 30 to 66 s each on 16 vCPUs (AMD EPYC, Intel Xeon).", "rev-vdW-DF2 relaxation of a slab in VASP, with the learned potential PET-MAD choosing the steps, 5 runs (48 atoms): 408 to 585 s each on 16 vCPUs (AMD EPYC).", "rev-vdW-DF2 single point on a slab in VASP, with Bader's charges by critic2, 4 runs (48 atoms): 415 to 615 s each on 16 vCPUs (AMD EPYC, Intel Xeon).", "RPBE, BEEF-vdW and r²SCAN+rVV10 single points on a slab in VASP, 4 runs (48 atoms): 2,596 to 3,459 s each on 16 vCPUs (AMD EPYC, Intel Xeon).", "rev-vdW-DF2 test for spin in VASP, 4 runs (48 atoms): 1,107 to 1,633 s each on 16 vCPUs (AMD EPYC, Intel Xeon)."]}